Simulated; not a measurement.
{"formula": "ScTi2TaN4", "space_group": "P2/m", "property": "electric field gradients and quadrupole couplings", "method": {"name": "r²SCAN", "program": "dft", "known_error": "In our tests on 74 crystals, 83 quadrupole couplings of various elements lay typically 10% from the measured ones, and within 25% four times in five, though small ones can be far off."}, "notes": ["The gradients are for atoms at rest. Vzz is the tensor's principal value of largest size. A coupling is the size of eQVzz/h, for the isotope's tabulated quadrupole moment Q (Stone, IAEA, INDC(NDS)-0833, 2021). A site's number counts its element's sites in the structure's order.", "Spin–orbit coupling is left out, which can move the gradients at and beside Ta. In our tests it moved some heavy elements' by next to nothing, and Bi's in Bi₂Se₃ by over half."], "caution": "Some of these results are doubtful; see the notes after them.", "values": {"sites": {"Sc": {"Vzz_1e21_V_per_m2": -0.28, "asymmetry": 0.44, "Vzz_axis": "at 56° to its shortest bond (to N)", "isotope": "45Sc", "quadrupole_coupling_size_MHz": 1.48, "highest_NQR_line_MHz": 0.311}, "Ti1": {"Vzz_1e21_V_per_m2": 0.53, "asymmetry": 0.79, "isotope": "49Ti", "quadrupole_coupling_size_MHz": 3.19, "highest_NQR_line_MHz": 0.638}, "Ti2": {"Vzz_1e21_V_per_m2": -0.55, "asymmetry": 0.31, "isotope": "49Ti", "quadrupole_coupling_size_MHz": 3.28, "highest_NQR_line_MHz": 0.697}, "Ta": {"Vzz_1e21_V_per_m2": -4.58, "asymmetry": 0.44, "isotope": "181Ta", "quadrupole_coupling_size_MHz": 351, "highest_NQR_line_MHz": 73.8}, "N1": {"Vzz_1e21_V_per_m2": -0.55, "asymmetry": 0.02, "isotope": "14N", "quadrupole_coupling_size_MHz": 0.27, "highest_NQR_line_MHz": 0.204}, "N2": {"Vzz_1e21_V_per_m2": 0.42, "asymmetry": 0.25, "isotope": "14N", "quadrupole_coupling_size_MHz": 0.209, "highest_NQR_line_MHz": 0.169}}}, "structure": {"cell": {"a": 5.288, "b": 3.061, "c": 5.318, "beta": 109.3}, "sites": [["Sc", "1a", 0, 0, 0], ["Ti", "1e", 0.5, 0.5, 0], ["Ti", "1g", 0.5, 0, 0.5], ["Ta", "1f", 0, 0.5, 0.5], ["N", "2m", 0.2561, 0, 0.7495], ["N", "2n", 0.2577, 0.5, 0.257]], "relaxed_in": "r²SCAN", "starting_structure": "a calculated one from the Alexandria database"}, "ground_state": {"method": "r²SCAN", "program": "dft", "energy_above_hull_meV_per_atom": 99, "magnetic_order": "none"}, "notes_on_the_results": {"notes": ["At Sc, a coarser mesh of k-points changes the gradient by 7%.", "At Ti1, Ti2, Ta, N1 and N2, a coarser mesh of k-points may change the gradient by up to a quarter, or by 0.04 × 10²¹ V/m² where it is small."]}, "run_times": {"this_property": ["r²SCAN single point with electric field gradients, 2 runs (8 atoms): 15 s (2,448 k-points) and 30 s (4,704 k-points) on 16 vCPUs (AMD EPYC)."]}}